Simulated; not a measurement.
{"formula": "BaMo2(P2O7)2", "space_group": "C2/c", "property": "band gap", "method": {"name": "HSE06, without phonons or spin–orbit coupling", "program": "dft", "known_error": "In our one test on a magnet of a 4d or 5d metal HSE06's gap was about 2 eV wider than the measured one, and in 44 magnetic insulators of 3d metals it missed by 0.7 eV on average."}, "notes": ["The least direct gap is taken within one spin.", "Excitations within a partly filled d shell can absorb light far below this gap.", "An atomic sphere holds only a third to three quarters of a 4d or 5d ion's spin.", "Coordinates of k are in the reciprocal axes of the conventional cell.", "The remaining notes are on the crystal's structure and ground state.", "The gap in r²SCAN+U may be too narrow, but a U on Mo or W can also open a gap in a crystal that is really a metal.", "r²SCAN+U can choose the wrong magnetic order, or give one to a crystal that really has none."], "caution": "Some of these results are doubtful; see the notes after them.", "values": {"band_gap_eV": 3.88, "gap_type": "between opposite spins", "valence_top_at": "zone-boundary point k = (0, 1, 0)", "conduction_bottom_at": "Γ", "least_direct_gap_eV": 3.9, "least_direct_gap_at": "Γ", "sizes_of_the_largest_moments_within_atomic_spheres_μB": {"Mo": 1.77}}, "structure": {"cell": {"a": 10.884, "b": 10.68, "c": 9.871, "beta": 103.68}, "sites": [["Ba", "4c", 0.25, 0.25, 0], ["Mo", "4a", 0, 0, 0], ["Mo", "4e", 0, 0.4507, 0.25], ["P", "8f", 0.055, 0.3086, 0.5588], ["P", "8f", 0.2239, 0.0454, 0.301], ["O", "8f", 0.0154, 0.1783, 0.5937], ["O", "8f", 0.0379, 0.402, 0.9018], ["O", "8f", 0.0632, 0.3193, 0.4093], ["O", "8f", 0.1342, 0.0859, 0.1659], ["O", "8f", 0.1622, 0.0131, 0.4182], ["O", "8f", 0.1851, 0.4405, 0.2125], ["O", "8f", 0.1917, 0.3291, 0.6609]], "relaxed_in": "r²SCAN+U (U = 2.7 eV on Mo)", "starting_structure": "a measured one from the Crystallography Open Database"}, "ground_state": {"method": "r²SCAN+U", "program": "dft", "energy_above_hull_meV_per_atom": 0, "band_gap_eV": 4.24, "magnetic_order": "ferrimagnetic", "kind_of_order_is_decided_in_this_method": false}, "notes_on_the_results": {"notes": ["The valence top is in the majority spin, and the conduction bottom in the other.", "HSE06 can hold up moments and open a false gap in a compound of a 4d or 5d metal that is really a metal, as many ruthenates and molybdates are.", "The remaining notes are on the crystal's structure and ground state.", "The magnetic order is undecided, since the lowest states are too close to rank with confidence.", "The gap depends on the order: in r²SCAN+U and on the same k-points, another state, with opposed spins and no net moment, has a gap that is 0.08 eV wider."]}, "run_times": {"this_property": ["HSE06 single point with band energies (42 atoms, 12 k-points, bands at 4 k-points, spin-polarised): 1.7 min on 16 vCPUs (AMD EPYC).", "PBEsol+U single point (42 atoms, 9 k-points, spin-polarised): 22 s on 4 vCPUs (AMD EPYC).", "HSE06 single point (42 atoms, 12 k-points, spin-polarised): 22 min on 16 vCPUs (Intel Xeon).", "Together these used 6.4 vCPU-hours."]}}